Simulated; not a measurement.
{"formula": "Rb2Ni3PdF12", "space_group": "R-3m", "property": "electric field gradients and quadrupole couplings", "method": {"name": "r²SCAN+U (U = 2.4 eV on Ni)", "program": "our DFT code", "known_error": "In our tests on 74 crystals, none a known magnet or with a U, 83 quadrupole couplings lay typically 10% from the measured ones, but small ones can be far off, and in four salts with nearly degenerate d orbitals Fe's Mössbauer splittings were mostly 1.6 to 3 times too large."}, "notes": ["The gradients are for atoms at rest. Vzz is the tensor's principal value of largest size. A coupling is the size of eQVzz/h, for the isotope's tabulated quadrupole moment Q (Stone, IAEA, INDC(NDS)-0833, 2021). A site's number counts its element's sites in the structure's order.", "The gradient at Ni is less sure than the known error says. In our repeats of gradients over 0.3 × 10²¹ V/m² that passed our other checks, our DFT code's and VASP's sizes differed by over a quarter at 17 of 48 sites of Ni and 12 of 44 of Ir, against 4% of all others.", "The gradients are those of the magnetic state, whose order, uneven filling of the orbitals or slight distortion can give a site a gradient or an asymmetry that the structure's symmetry forbids. Where it makes a site's atoms differ, the largest is given. An NQR line leaves out the hyperfine field of that order, which would split it.", "The remaining notes are on the crystal's structure and ground state.", "In our tests on five chlorides and bromides, the gap in r²SCAN with a U was up to 1.5 eV too narrow. We have tested no fluoride, whose gap may be several eV too narrow.", "r²SCAN+U can choose the wrong magnetic order, or give one to a crystal that really has none."], "caution": "The crystal's structure or ground state is in some doubt; see the notes after the results.", "values": {"sites": {"Rb": {"Vzz_1e21_V_per_m2": 1.12, "asymmetry": 0.02, "Vzz_axis": "along c", "isotope": "87Rb", "quadrupole_coupling_size_MHz": 3.61, "highest_NQR_line_MHz": 1.8}, "Ni": {"Vzz_1e21_V_per_m2": 7.67, "asymmetry": 0.13, "isotope": "61Ni", "quadrupole_coupling_size_MHz": 30.0, "highest_NQR_line_MHz": 15.1}, "Pd": {"Vzz_1e21_V_per_m2": null}, "F1": {"Vzz_1e21_V_per_m2": 21.0, "asymmetry": 0.24}, "F2": {"Vzz_1e21_V_per_m2": 8.66, "asymmetry": 0.54}}}, "structure": {"cell": {"a": 7.21, "c": 18.139}, "sites": [["Rb", "6c", 0, 0, 0.394], ["Ni", "9d", 0.5, 0, 0.5], ["Pd", "3a", 0, 0, 0], ["F", "18h", 0.1302, 0.8698, 0.9432], ["F", "18h", 0.1333, 0.8667, 0.1916]], "relaxed_in": "r²SCAN+U (U = 2.4 eV on Ni)", "starting_structure": "a calculated one from the Alexandria database"}, "ground_state": {"method": "r²SCAN+U", "program": "our DFT code", "energy_above_hull_meV_per_atom": 56, "magnetic_order": "ferrimagnetic", "kind_of_order_is_decided_in_this_method": false}, "notes_on_the_results": {"notes": ["In 10²¹ V/m², Vzz comes out as −0.69 (asymmetry 0.24) at Pd. That isn't given as a value, since it's what is left of large parts that cancel, on which our codes have disagreed.", "The remaining notes are on the crystal's structure and ground state.", "The magnetic order is undecided, since the lowest states are too close to rank with confidence."]}, "run_times": {"this_property": ["Our DFT code, r²SCAN+U single point with electric field gradients (18 atoms, 150 k-points, spin-polarised): 33 s on 16 vCPUs (Intel Xeon)."]}}